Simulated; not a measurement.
{"formula": "Cu2MgSiSeS3", "space_group": "Cm", "property": "lattice thermal conductivity", "of": {"temperature_K": 600}, "method": {"name": "the phonons' Boltzmann equation with three-phonon, four-phonon and isotope scattering, and wave-like tunnelling between branches, on forces from r²SCAN", "program": "The DFT code, phono3py 4.13 and FourPhonon 1.3, with our own scripts for the force constants", "known_error": "In our test of r²SCAN near 300 K on 7 crystals with such strongly damped phonons, it was typically a factor of 1.4 from the measured value, and mostly too low."}, "notes": ["Se and S are ordered here on sites with like surroundings, over which a real sample may mix them at random. The conductivity is the ordered model's. Scattering by disorder is left out, so the disordered alloy's may be several times lower, above all where it mixes unlike masses.", "The conductivity is a mean over directions, for the perfect lattice as it is at 0 K, whether or not that survives to this temperature.", "The force constants were fitted to the forces in 178 randomly displaced supercells, with Born charges found by perturbation theory with r²SCAN.", "The strongest bonds set the cubic forces' share, which says little of a loosely held atom.", "The carriers' medians are weighted by the heat that each mode carries, and that of the free path needn't be the product of the other two. These medians follow whichever modes still carry the heat, so more scattering can raise them.", "Branches are counted from the lowest at each wavevector.", "The phonons' mesh has 1,458 wavevectors, and a listed mode's share of the heat is that of all its equivalent wavevectors together. The modes nearest Γ also stand for the longer waves that the mesh misses, so their shares, and those of the lowest frequencies, depend on the mesh. The four-phonon rates are sampled at random, so the lifetime and share of a mode that is scattered mostly that way can be far off.", "Tunnelling between branches is in the conductivity, and is left out of the shares of the heat and of the medians.", "The grains' walls are taken to scatter every phonon. The values by axis within one grain have the bulk crystal's tunnelling.", "Wavevectors q are in the reciprocal axes of the conventional cell.", "The remaining notes are on the crystal's structure and ground state.", "r²SCAN puts Cu's and Ag's filled d levels too high, so such a compound's gap is typically 0.6 to 1.1 eV too narrow, and can close."], "caution": "Some of these results are doubtful; see the notes after them.", "values": {"conductivity_W_per_m_K": 2.5, "conductivity_by_axis_W_per_m_K": {"a": 2.5, "b": 2.7, "c": 2.4}, "principal_conductivities_W_per_m_K": [2.2, 2.6, 2.7], "isotopically_pure_conductivity_W_per_m_K": 2.5, "conductivity_in_100_nm_grains_W_per_m_K": 1.5, "conductivity_by_axis_within_one_100_nm_grain_W_per_m_K": {"a": 1.5, "b": 1.8, "c": 1.4}, "frequency_below_which_heat_is_carried_in_100_nm_grains_cm-1": {"50%": 45, "90%": 133}, "percent_of_heat_by_the_lowest_three_branches_in_100_nm_grains": 81, "lattice_thermal_diffusivity_mm2_per_s": 1.2, "isochoric_heat_capacity_MJ_per_m3_K": 2.07, "heat_carriers": {"median_free_path_nm": 62, "median_speed_km_per_s": 2.6, "median_lifetime_ps": 18, "percent_of_heat_capacity_that_carries_half_the_heat": 0.28}, "frequency_below_which_heat_is_carried_cm-1": {"50%": 35, "90%": 90}, "percent_of_heat_by_frequency_cm-1": {"0 to 20": 22, "20 to 40": 36, "40 to 60": 25, "60 to 80": 6, "80 to 100": 2, "100 to 120": 1, "120 to 140": 3, "140 to 160": 2, "over 160": 4}, "percent_of_heat_by_branch": {"1": 38, "2": 34, "3": 17, "4": 1, "5": 1, "6": 1, "7 to 24": 9}, "modes_that_carry_the_most_heat": [{"branch": 1, "at": "q = (1/9, 1/9, 0)", "equivalent_wavevectors": 4, "frequency_cm-1": 20, "speed_km_per_s": 3.1, "lifetime_ps": 74, "percent_of_heat": 3.5}, {"branch": 1, "at": "q = (0, 1/9, 0)", "equivalent_wavevectors": 2, "frequency_cm-1": 11, "speed_km_per_s": 2.2, "lifetime_ps": 250, "percent_of_heat": 3.0}, {"branch": 1, "at": "q = (1/9, 0, −1/9)", "equivalent_wavevectors": 2, "frequency_cm-1": 15, "speed_km_per_s": 2.6, "lifetime_ps": 140, "percent_of_heat": 3.0}, {"branch": 2, "at": "q = (1/9, 0, 0)", "equivalent_wavevectors": 2, "frequency_cm-1": 16, "speed_km_per_s": 2.7, "lifetime_ps": 120, "percent_of_heat": 2.8}, {"branch": 1, "at": "q = (1/9, 1/9, −1/9)", "equivalent_wavevectors": 4, "frequency_cm-1": 19, "speed_km_per_s": 2.9, "lifetime_ps": 64, "percent_of_heat": 2.8}, {"branch": 2, "at": "q = (1/9, 0, −1/9)", "equivalent_wavevectors": 2, "frequency_cm-1": 16, "speed_km_per_s": 2.6, "lifetime_ps": 130, "percent_of_heat": 2.8}, {"branch": 3, "at": "q = (1/9, 0, −1/9)", "equivalent_wavevectors": 2, "frequency_cm-1": 35, "speed_km_per_s": 5.6, "lifetime_ps": 21, "percent_of_heat": 2.1}, {"branch": 2, "at": "q = (0, 1/9, 0)", "equivalent_wavevectors": 2, "frequency_cm-1": 17, "speed_km_per_s": 3.5, "lifetime_ps": 71, "percent_of_heat": 2.1}], "heat_capacity_weighted_anharmonic_linewidth_percent_of_frequency": 6.6, "cubic_forces_at_classical_thermal_displacements_percent_of_harmonic": 29, "four_phonon_percent_of_heat_carrying_phonons_scattering": 22, "tunnelling_percent_of_conductivity": 9}, "structure": {"cell": {"a": 7.73, "b": 7.718, "c": 6.441, "beta": 126.28}, "sites": [["Cu", "4b", 0, 0.236, 0], ["Mg", "2a", 0.4921, 0, 0.4727], ["Si", "2a", 0.9837, 0, 0.4826], ["Se", "2a", 0.3494, 0, 0.746], ["S", "2a", 0.8867, 0, 0.7336], ["S", "4b", 0.3639, 0.2769, 0.234]], "relaxed_in": "r²SCAN", "starting_structure": "a calculated one from the Open Quantum Materials Database"}, "ground_state": {"method": "r²SCAN", "program": "dft", "energy_above_hull_meV_per_atom": 15, "magnetic_order": "none"}, "notes_on_the_results": {"notes": ["The direction of the lowest principal value lies 14° from the normal to a and b.", "The conductivity would be 26% higher without four-phonon scattering, and unchanged in the relaxation-time approximation.", "Our own correction for the longest sound waves, which phono3py's mesh samples poorly, gives 16% of the conductivity.", "Tunnelling isn't calculated again for the mean values without four-phonon scattering, with one isotope of each element and in grains, but is held at 0.23 W/(m K).", "By the fitted force constants, the lowest optical mode at Γ is 77 cm⁻¹, with 44% of its kinetic energy on Cu, 28% on Se, 13% on S and 13% on Mg; and the lowest mode of the waves that double the cell, at q = (1, 0, 1/2), is 55 cm⁻¹, with 70% of its kinetic energy on Cu, 16% on Se and 13% on S.", "At 600 K its phonons are strongly damped. Heat then also shifts their frequencies, which is left out, and can change the value by a third or more.", "A separate calculation of its harmonic spectrum, by frozen waves, found no imaginary mode at its own wavevectors."]}, "run_times": {"this_property": ["Drawing of randomly displaced supercells: 2 s on 4 vCPUs (Intel Xeon).", "r²SCAN single point, 74 runs: from 8 s (40 atoms, 12 k-points) to 23 s (40 atoms, 24 k-points) on 16 vCPUs (AMD EPYC), summing to 15 min.", "r²SCAN single point, 108 runs: from 14 s (24 atoms, 12 k-points) to 40 s (40 atoms, 2×2×2 k-mesh) on 4 vCPUs (AMD EPYC), summing to 45 min.", "r²SCAN DFPT permittivity and Born charges with their ground state (8 atoms, 100 k-points, further k-points of its own for the field's response): 33 s on 16 vCPUs (AMD EPYC).", "phono3py and FourPhonon, phonon Boltzmann transport with three-phonon scattering and randomly sampled four-phonon processes, after a fit of force constants to given forces (8 atoms, 1,458 three-phonon q-points): 4.7 min on 16 vCPUs (AMD EPYC).", "Together these used 8.5 vCPU-hours."]}}